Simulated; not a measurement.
{"formula": "AgAuAl2O4", "space_group": "P-6m2", "property": "Pockels effect", "method": {"name": "r²SCAN perturbation theory for χ⁽²⁾, the Raman tensors, the Born charges and the vibrations at Γ, in a clamped cell at 0 K and at low optical frequency", "program": "The DFT code, with our own scripts for combining those by Veithen, Gonze and Ghosez's formula", "known_error": "In our tests on three crystals whose gaps in r²SCAN are under 1.5 eV, CdSe's r was 0.9 times the measured one, GaAs's 1.4 times, and CuCl's had the wrong sign."}, "notes": ["r is in Voigt's notation, with x along a and z along c. Symmetry gives the entries that aren't listed, and all change sign in the inverted crystal.", "Each largest value is over all polarisations of the light and directions of the field. The field's sense, which isn't given, is the one that makes r positive, and its parts' signs follow that.", "A field E changes the refractive index n by −n³rE/2.", "The values leave out spin–orbit coupling.", "The remaining notes are on the crystal's structure and ground state.", "r²SCAN puts Cu's and Ag's filled d levels too high, so such a compound's gap is typically 0.8 to 1.5 eV too narrow, and can close."], "structure": {"cell": {"a": 2.89, "c": 12.245}, "sites": [["Ag", "1a", 0, 0, 0], ["Au", "1d", "1/3", "2/3", 0.5], ["Al", "2i", "2/3", "1/3", 0.2501], ["O", "2g", 0, 0, 0.1723], ["O", "2h", "1/3", "2/3", 0.3273]], "relaxed_in": "r²SCAN", "starting_structure": "a calculated one from the Open Quantum Materials Database"}, "values": {"largest_r_pm_per_V": 0.11, "largest_n3r_pm_per_V": 2.14, "largest_n3r_over_the_permittivity_along_the_field_pm_per_V": 0.18, "of_the_largest_r": {"light_polarised": "along a", "field": "at θ = 90° from z and φ = 90° from x", "electrons_part_pm_per_V": 0.17, "ions_part_pm_per_V": -0.06, "clamped_permittivity_along_the_field": 12.0, "vibrations_that_give_most": [{"frequency_cm-1": 424, "part_pm_per_V": -0.06, "kinetic_energy": "98% on O"}, {"frequency_cm-1": 58, "part_pm_per_V": -0.04, "kinetic_energy": "65% on Ag and 34% on Au"}, {"frequency_cm-1": 486, "part_pm_per_V": 0.02, "kinetic_energy": "51% on O and 49% on Al"}]}, "r_pm_per_V": {"r22": -0.11}, "electrons_parts_pm_per_V": {"r22": -0.17}, "ions_parts_pm_per_V": {"r22": 0.06}, "refractive_indices_for_light_polarised": {"across c": 2.666, "along c": 2.281}}, "ground_state": {"method": "r²SCAN", "program": "dft", "energy_above_hull_meV_per_atom": 11, "magnetic_order": "none"}, "notes_on_the_results": {"notes": ["The electrons' response keeps r²SCAN's own gap, which is about 0.7 eV on its k-mesh, though a mesh can miss the band edges. The cell is clamped, as above its acoustic resonances, so the part that a piezoelectric strain adds is left out.", "The product n³r is largest for about the same light and field as r.", "The ratio of n³r to the clamped permittivity along the field is largest for about the same light and field as r."]}, "run_times": {"this_property": ["r²SCAN DFPT Raman tensors and χ⁽²⁾ with their ground state (8 atoms, 128 k-points, 363-point k-mesh for the density and further k-points of its own for the field's response): 2.0 min on 16 vCPUs (AMD EPYC).", "r²SCAN DFPT Γ-point phonons, permittivity and Born charges with their ground state (8 atoms, 243 k-points, further k-points of its own for the field's response): 18 s on 16 vCPUs (AMD EPYC).", "Together these used 37 vCPU-minutes."]}}